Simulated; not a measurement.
{"title": "Ga dissolved in Al₃Sc", "series": ["Ga in intermetallic compounds, on a host atom's site", "Guests in Al₃Sc, on the Al site", "Guests in Al₃Sc, on the Sc site"], "method": "Plane-wave PAW DFT in our DFT code, in a neutral periodic cell of the ideal crystal, of fixed size, at 0 K, with no zero-point energy or spin–orbit coupling. The learned potential PET-OMat-S 1.0 proposed starting structures, and gives none of the values. r²SCAN relaxed them with quicker settings: a 2×2×2 k-mesh, a smearing of 0.2 eV, coarser grids, larger cores for a host's late metals, and plane waves that fade out around 390 eV. r²SCAN's energies are single points at those structures, on a 6×6×6 mesh (interpolated from a coarser one) with that cutoff at 390 eV and a search for lower electronic and magnetic states, and are extrapolated from a smearing of 0.1 eV to none. PBEsol, RPBE and optB86b-vdW gave single points on the coarse mesh, with spin only where r²SCAN has moments and with those structures stretched to each one's own lattice, and take r²SCAN's correction for the mesh.", "definitions": "A solution energy is that of putting one guest atom in the crystal, and is positive where that costs energy. The guest comes from orthorhombic (α) Ga. A removed host atom goes to a reservoir at either of two limits. Each is where the host meets that pure element (face-centred cubic Al; hexagonal close-packed Sc) or, if that comes first, where the other element's vacancies cost nothing. Each method has its own limits, which are named as in r²SCAN. These are outer bounds, which ignore antisites, the host's other compounds and any that the guest would form. A relaxation volume is by how much the defect would swell a free crystal, from the cell's pressure. The strain energy is roughly what that swelling would take off the solution energy, and hasn't been taken off. A route's highest saddle includes the making of any vacancy, and so is its activation energy in equilibrium, along its easiest direction. Routes and sites that aren't listed aren't compared, and may be lower.", "known_errors": "These solution energies haven't been checked against measurements. In compounds, activation energies were on average 51% off the measured ones, and 9 of 10 were too high. That misses our mark for the values. In tests, a final mesh 1.6 times as dense moved 9 solution energies by 0.03 eV on average (0.9% of their size, and 0.06 eV at most). Cells of twice the size moved 15 solution energies by 0.05 eV on average (1.4% of their size, and 0.19 eV at most). VASP in our DFT code's place moved 9 solution energies by 0.01 eV on average (0.3% of their size, and 0.03 eV at most).", "host": {"name": "Al₃Sc", "structure": "Cu₃Au type", "space_group": "Pm-3m (221)", "r²SCAN lattice constants, Å": [4.087, 4.087, 4.087], "r²SCAN bulk modulus, GPa": 94, "supercell": "108 sites, at least 12.26 Å from their images", "formation energy, eV per atom": {"r²SCAN": -0.49, "PBEsol": -0.47, "RPBE": -0.44, "optB86b-vdW": -0.48}, "r²SCAN mean Bader charges, e": {"Al": -0.42, "Sc": 1.25}, "r²SCAN chemical potentials, in eV from the pure elements'": {"Al-rich": {"Al": 0.0, "Sc": -1.97}, "Sc-rich": {"Al": -0.66, "Sc": 0.0}}}, "sites": {"on the Al site": {"solution energy, eV": {"against pure Al": {"r²SCAN": -0.06, "PBEsol": -0.12, "RPBE": -0.03, "optB86b-vdW": -0.06}, "Al-rich": {"r²SCAN": -0.06, "PBEsol": -0.12, "RPBE": -0.03, "optB86b-vdW": -0.06}, "Sc-rich": {"r²SCAN": -0.72, "PBEsol": -0.75, "RPBE": -0.61, "optB86b-vdW": -0.7}}, "agreement": "r²SCAN, PBEsol, RPBE and optB86b-vdW put its value against pure Al from -0.12 to -0.03 eV, a spread of 150% of r²SCAN's value.", "in r²SCAN": {"guest's nearest atoms' distances, Å": {"Sc": [2.87, 2.87, 2.87, 2.87], "Al": [2.9, 2.9, 2.9, 2.9, 2.9, 2.9, 2.9, 2.9]}, "guest's Bader charge, e": -1.06, "guest's Bader volume, Å³": 21.8, "guest's moment, μB": 0.0, "relaxation volume, Å³": -0.8, "those distances in the perfect crystal, Å": {"Al": [2.89, 2.89, 2.89, 2.89, 2.89, 2.89, 2.89, 2.89], "Sc": [2.89, 2.89, 2.89, 2.89]}, "guest's distance from the site, Å": 0.0, "largest move of a host atom, Å": 0.02, "strain energy of the fixed cell, eV": 0.0, "atoms around the guest (x y z from it, Å)": "Sc -2.03 -2.03 0.00; Sc -2.03 2.03 0.00; Sc 2.03 2.03 0.00; Sc 2.03 -2.03 0.00; Al -2.05 0.00 2.05; Al 0.00 2.05 2.05; Al 0.00 -2.05 2.05; Al 2.05 0.00 2.05; Al -2.05 0.00 -2.05; Al 0.00 2.05 -2.05; Al 0.00 -2.05 -2.05; Al 2.05 0.00 -2.05"}}, "on the Sc site": {"solution energy, eV": {"against pure Sc": {"r²SCAN": 2.97, "PBEsol": 2.7, "RPBE": 2.51, "optB86b-vdW": 2.73}, "Al-rich": {"r²SCAN": 1.0, "PBEsol": 0.81, "RPBE": 0.76, "optB86b-vdW": 0.81}, "Sc-rich": {"r²SCAN": 2.97, "PBEsol": 2.7, "RPBE": 2.51, "optB86b-vdW": 2.73}}, "agreement": "r²SCAN, PBEsol, RPBE and optB86b-vdW put its value against pure Sc from 2.51 to 2.97 eV, a spread of 15% of r²SCAN's value.", "in r²SCAN": {"guest's nearest atoms' distances, Å": {"Al": [2.84, 2.84, 2.84, 2.84, 2.84, 2.84, 2.84, 2.84, 2.84, 2.84, 2.84, 2.84]}, "guest's Bader charge, e": -0.54, "guest's Bader volume, Å³": 18.6, "guest's moment, μB": 0.0, "relaxation volume, Å³": 1.2, "those distances in the perfect crystal, Å": {"Al": [2.89, 2.89, 2.89, 2.89, 2.89, 2.89, 2.89, 2.89, 2.89, 2.89, 2.89, 2.89]}, "guest's distance from the site, Å": 0.01, "largest move of a host atom, Å": 0.05, "strain energy of the fixed cell, eV": 0.0, "atoms around the guest (x y z from it, Å)": "Al 0.00 -2.01 2.01; Al -2.01 -2.01 0.00; Al -2.01 0.00 2.01; Al 2.01 -2.00 0.00; Al 2.01 0.00 2.01; Al 0.00 -2.00 -2.01; Al 0.00 2.01 2.01; Al -2.01 0.00 -2.01; Al -2.01 2.01 0.00; Al 2.01 0.00 -2.01; Al 0.00 2.01 -2.01; Al 2.01 2.01 0.00"}}}, "compared": {"Al-rich": {"lowest of these sites": {"r²SCAN": "Al site", "PBEsol": "Al site", "RPBE": "Al site", "optB86b-vdW": "Al site"}, "each route's highest saddle over the guest on its lowest site, eV": {"by Al vacancies": {"r²SCAN": 2.55, "PBEsol": 2.55, "RPBE": 2.23, "optB86b-vdW": 2.37}}}, "Sc-rich": {"lowest of these sites": {"r²SCAN": "Al site", "PBEsol": "Al site", "RPBE": "Al site", "optB86b-vdW": "Al site"}, "each route's highest saddle over the guest on its lowest site, eV": {"by Al vacancies": {"r²SCAN": 1.89, "PBEsol": 1.92, "RPBE": 1.65, "optB86b-vdW": 1.73}}}}, "run_times": ["r²SCAN relaxation of the perfect supercell, in our DFT code (108 atoms): 33 s on 16 vCPUs (AMD EPYC).", "r²SCAN single points at the full cutoff, on the fine mesh with a search for lower electronic states, and on the coarse mesh, in our DFT code, 3 runs (108 atoms): 281 to 1,149 s each on 16 vCPUs (AMD EPYC, Intel Xeon).", "single points in PBEsol, RPBE, optB86b-vdW, in our DFT code, 3 runs (108 atoms): 71 to 302 s each on 8 vCPUs (AMD EPYC, Intel Xeon).", "relaxations of a reference crystal or molecule in each functional, in our DFT code, 8 runs (1 to 8 atoms): 5 to 217 s each on 8 vCPUs (AMD EPYC, Intel Xeon).", "a search for single sites' forms with the learned potential PET-OMat-S 1.0, which only proposes structures, 2 runs (108 atoms): 66 to 72 s each on 4 vCPUs (AMD EPYC).", "r²SCAN relaxations of one site, in our DFT code, 2 runs (108 atoms): 36 to 45 s each on 8 vCPUs (AMD EPYC)."]}